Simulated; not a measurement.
{"formula": "PbAl2O4", "space_group": "Ama2", "property": "surface energy and band edges", "of": {"face": "(1 0 0)", "terminations": ["AlO, with O at 0.46 Å beneath it as cut", "PbO, with AlO at 1.65 Å beneath it as cut"]}, "method": {"name": "r²SCAN on a slab, with HSE06 for the band edges that are marked so", "program": "dft", "known_error": "In our tests on ten faces, ionisation energies were on average 0.4 eV off in HSE06 and 0.8 in r²SCAN, and up to 1.1 and 1.7 too low (MgO), and seven faces' affinities 0.3 and 0.4 eV off on average, and up to 0.9 and 1.2; the surface energy is untested."}, "notes": ["The cut parts groups that share a corner in the crystal, and leaves the bridging O on only one of them. Such a face may bond again in a way that wasn't found, and lie much lower.", "The band edges are the crystal's own, and leave out the face's states in the gap, which either side may hold.", "The slab's two sides differ, so its energy and stress are their means, and any pair of numbers is in the order of the terminations.", "The slab is bare and stoichiometric. A learned potential (PET-OMat) chose its cut and starting positions, from which r²SCAN relaxed it, with its middle held. A reconstruction may have been missed.", "The remaining notes are on the crystal's structure and ground state.", "The gap in r²SCAN is typically 20 to 30% too narrow, by our tests.", "With spin–orbit coupling a gap in r²SCAN is usually too narrow, so it needn't be nearer the real one than the gap without."], "values": {"mean_surface_energy_J_per_m2": 1.04, "ionisation_energy_eV": [7.22, 6.6], "electron_affinity_eV": [2.74, 2.12], "ionisation_energy_hse06_eV": [7.78, 7.07], "electron_affinity_hse06_eV": [2.51, 1.8], "filled_surface_states_above_valence_top_eV": 0.76, "mean_tensile_surface_stress_averaged_over_directions_N_per_m": -0.1, "outer_atoms_move_out_from_slab_middle_A": [{"Al": -0.44, "O": 0.03}, {"Pb": -0.12, "O": 0.02}]}, "structure": {"cell": {"a": 8.467, "b": 9.252, "c": 5.084}, "sites": [["Pb", "4b", 0.25, 0.0299, 0], ["Al", "8c", 0.0542, 0.1718, 0.4687], ["O", "4a", 0, 0, 0.3588], ["O", "4b", 0.25, 0.1856, 0.3501], ["O", "8c", 0.0555, 0.1911, 0.8126]], "relaxed_in": "r²SCAN", "starting_structure": "a measured one from the Crystallography Open Database", "slab": {"atoms": 42, "thickness_A": 25.4, "surface_cell": {"a": 5.08, "b": 5.28, "gamma": 61.2}}}, "ground_state": {"method": "r²SCAN", "program": "dft", "energy_above_hull_meV_per_atom": 6, "magnetic_order": "none"}, "notes_on_the_results": {"notes": ["The cut breaks 4.3 Al–O (1.77 Å) and 4.3 Pb–O (2.42 Å) bonds per nm², besides 4.3 Pb–O (2.81 Å) contacts, for the two new faces together.", "The values leave out spin–orbit coupling, which takes the crystal's gap from 4.48 to 4.23 eV, and can move both band edges.", "Another cut of this face gives 1.07 J/m²."]}, "run_times": {"this_property": ["The learned potential PET-OMat, first guess at the structure, which DFT may not use (14 atoms): 14 s on 4 vCPUs (AMD EPYC).", "The learned potential PET-OMat, screening and relaxations of candidate slabs, 4 runs (at most 128 atoms): from 3.0 min (1 face) to 11 min (13 faces) on 16 vCPUs (AMD EPYC), summing to 22 min.", "r²SCAN single point, 23 runs: from 8 s (28 atoms, 16 k-points, cell with vacuum) to 3.2 min (70 atoms, 66 k-points, cell with vacuum) on 16 vCPUs, summing to 17 min.", "r²SCAN single point, 11 runs: from 6 s (14 atoms, 48 k-points) to 38 s (28 atoms, 36 k-points) on 4 vCPUs, summing to 4.8 min.", "r²SCAN relaxation in a fixed cell (28 atoms, 16 k-points, cell with vacuum, 5 steps): 4 s on one H100 GPU.", "r²SCAN relaxation in a fixed cell, 11 runs (cell with vacuum): from 18 s (56 atoms, 8 k-points, 7 steps) to 97 s (140 atoms, 4 k-points, 7 steps) on 16 vCPUs, summing to 8.1 min.", "r²SCAN single point with band energies, 6 runs (cell with vacuum): from 42 s (42 atoms, 16 k-points, bands at 38 k-points) to 2.8 min (140 atoms, 8 k-points, bands at 13 k-points) on 16 vCPUs (AMD EPYC), summing to 9.8 min.", "r²SCAN single point with band energies, 2 runs (14 atoms, bands at 1 k-point): 7 s (32 k-points) and 8 s (48 k-points) on 4 vCPUs (AMD EPYC).", "HSE06 single point with band energies (14 atoms, 32 k-points, bands at 2 k-points): 18 s on 16 vCPUs (AMD EPYC).", "HSE06 single point, 6 runs (cell with vacuum): from 33 s (28 atoms, 9 k-points) to 2.5 min (84 atoms, 3 k-points) on 16 vCPUs (AMD EPYC), summing to 8.1 min.", "Together these used 18 vCPU-hours and 4 s of an H100.", "These runs were for 8 cuts of its faces together."]}}